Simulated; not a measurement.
{"formula": "PbZrF6", "space_group": "Cmme", "property": "band gap", "method": {"name": "HSE06, without phonons or spin–orbit coupling, but for the values that name the coupling", "program": "dft", "known_error": "In our tests on ten halides of Tl or Pb, HSE06 without spin–orbit coupling missed the measured gap by 0.3 eV on average, either way."}, "notes": ["The change that spin–orbit coupling makes to the gap is from HSE06 made self-consistent with it.", "In our tests on five halides of Tl or Pb, HSE06's gap with the coupling was 0.4 to 1.0 eV narrower than the measured one.", "Coordinates of k are in the reciprocal axes of the conventional cell."], "values": {"band_gap_eV": 6.57, "gap_type": "direct", "valence_top_at": "zone-boundary point k = (0, 1, 0)", "conduction_bottom_at": "zone-boundary point k = (0, 1, 0)", "least_direct_gap_eV": 6.57, "band_gap_with_spin_orbit_eV": 6.0, "gap_type_with_spin_orbit": "indirect", "least_direct_gap_with_spin_orbit_eV": 6.12}, "structure": {"cell": {"a": 7.542, "b": 11.221, "c": 5.334}, "sites": [["Pb", "4g", 0, 0.25, 0.4686], ["Zr", "4a", 0.25, 0, 0], ["F", "8m", 0, 0.0701, 0.1616], ["F", "16o", 0.1871, 0.1281, 0.7441]], "relaxed_in": "r²SCAN", "starting_structure": "a calculated one from the Materials Project"}, "ground_state": {"method": "r²SCAN", "program": "dft", "energy_above_hull_meV_per_atom": 0, "band_gap_eV": 5.62, "band_gap_with_spin_orbit_eV": 5.03, "magnetic_order": "none"}, "run_times": {"this_property": ["HSE06 single point with band energies, 2 runs (16 atoms): 17 s (3×3×3 k-mesh, bands at 2 k-points) and 24 s (36 k-points, bands at 5 k-points) on 16 vCPUs (AMD EPYC).", "HSE06+SOC single point with band energies (16 atoms, 3×3×3 k-mesh, bands at 2 k-points): 1.9 min on 16 vCPUs (AMD EPYC).", "Together these used 41 vCPU-minutes."]}}